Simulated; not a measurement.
{"formula": "FePt3Cu", "space_group": "C2/c", "property": "magnetocrystalline anisotropy and orbital moments", "method": {"name": "r²SCAN with spin–orbit coupling, in the projected form, by second variation, summed by tetrahedra", "program": "dft", "known_error": "On 20 ferromagnetic metals in our tests, given their measured structures and orders, it had the measured easy direction for 16 and the anisotropy constant within a factor of two for 10, but another order can reverse its sign. r²SCAN has no unique form for spins that can tilt. On 60 random magnets with small cells, in the DFT code but with smearing, older PAW data and coarser k-meshes, the spin–orbit part in its multicollinear form, which we trust less, differed from the projected form's by a median of 21%, and had the other sign for 6. In the projected form, second variation came within 10% of self-consistent runs for 56 of the 58 of those that had both."}, "notes": ["The anisotropy field is 2K/M, the magnetic hardness is √(K/μ₀M²), and the bound on the energy product is for a coercivity as large as that field.", "With so heavy an element, second variation can be a third off a self-consistent result.", "The anisotropy is for 0 K, and includes the dipolar energy. We haven't tested the orbital moments against measurements.", "An element's sites are numbered as they come in the structure.", "The remaining notes are on the crystal's structure and ground state.", "r²SCAN puts the magnetic metals Cr, Fe and Co too low in energy beside many of their compounds, so one that has been made can seem unstable, most of all where that element is among its competing phases.", "r²SCAN can give a metal moments that are too large, or that the real one lacks, and can choose the wrong order."], "values": {"anisotropy_constant_MJ_per_m3": 0.36, "anisotropy_energy_meV_per_magnetic_atom": 0.16, "easy_axis": "[1 0 −0.37]", "hard_axis": "b", "direction_is_clear_of_the_k_point_error": true, "anisotropy_field_T": 1.3, "magnetic_hardness_parameter": 1.0, "bound_on_the_energy_product_kJ_per_m3": 90, "spin_magnetisation_T": 0.67, "orbital_moments_μB": {"spins along [1 0 −0.37]": {"Fe": 0.069, "Pt1": 0.061, "Pt2": 0.059, "Pt3": 0.038, "Cu": 0.001}, "spins along [0.59 0 1]": {"Fe": 0.039, "Pt1": 0.068, "Pt2": 0.067, "Pt3": 0.044, "Cu": -0.006}}}, "structure": {"cell": {"a": 4.574, "b": 14.027, "c": 4.569, "beta": 105.81}, "sites": [["Fe", "4e", 0, 0.1504, 0.25], ["Pt", "4e", 0, 0.5562, 0.25], ["Pt", "4e", 0, 0.7491, 0.25], ["Pt", "4e", 0, 0.9426, 0.25], ["Cu", "4e", 0, 0.3491, 0.25]], "relaxed_in": "r²SCAN", "starting_structure": "a calculated one from the Alexandria database"}, "ground_state": {"method": "r²SCAN", "program": "dft", "energy_above_hull_meV_per_atom": 52, "magnetic_order": "ferromagnetic"}, "notes_on_the_results": {"notes": ["Spin–orbit coupling is added to the collinear state by second variation. In r²SCAN the spin moments within atomic spheres are Fe 3.43, Pt1 0.25, Pt2 0.30, Pt3 0.19, Cu 0.04 μB. The magnetic atoms are taken to be those of Fe.", "The easiest direction is [1 0 −0.37]. Spins along [0.59 0 1] cost 0.158 meV per magnetic atom more, and along b, the hardest, 1.617. The barrier between the first two is K = 0.359 MJ/m³, to within about 0.129 from the k-points and how they are summed.", "In meV per magnetic atom, the energy along [0.59 0 1] less that along [1 0 −0.37] is made of +0.092 from spin–orbit coupling in second variation with smearing, +0.063 from removing the smearing and +0.003 from the dipolar fields between the atoms (without a sample's shape). Half the change in each element's spin–orbit energy is Fe −0.080, Pt +0.140, Cu +0.055. That splits what two elements cause together equally between them, and would add up to the first part if second order were exact. The shares leave out what removing the smearing adds, so they are at best a rough guide to which element causes the anisotropy.", "Orbital moments are means over a site's atoms, projected on orthogonalised (Löwdin) atomic orbitals, in second variation, and positive where parallel to the atom's spin.", "The dipolar part is summed over the spin density of the run without spin–orbit coupling. It leaves out each atom's field on itself, taking an atom to be all the points that lie nearest to it.", "In its projected form, r²SCAN sees the spin density only along the direction that is being tested, so a tilt of the spins away from that direction has no exchange field.", "The finest k-mesh has 9,072 points. The directions' energies are summed on it by tetrahedra, which have no smearing but converge more slowly with the k-mesh. The density, the spin and orbital moments and the elements' shares have a Gaussian smearing of 0.1 eV. The PAW data and the cutoff, of 627 eV, are the defaults of the DFT code."]}, "run_times": {"this_property": ["r²SCAN single point (10 atoms, 336 k-points, spin-polarised): 85 s on 8 vCPUs (Intel Xeon).", "NumPy and SciPy, dipolar sum over the spin density: 9 s on 8 vCPUs (Intel Xeon).", "r²SCAN single point with force-theorem magnetic anisotropy, continued from the converged state, 2 runs (10 atoms, 336 k-points, spin-polarised): 15 min (2,688-point k-mesh for the non-self-consistent bands) and 44 min (9,072-point k-mesh for the non-self-consistent bands) on 8 vCPUs (Intel Xeon).", "Together these used 8.0 vCPU-hours."]}}